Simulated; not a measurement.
{"formula": "Na3ScCl6", "space_group": "P2_1/c", "property": "effective masses", "method": {"name": "r²SCAN without spin–orbit coupling or phonons, as the bare bands' conductivity masses, averaged over each edge's carriers at 300 K", "program": "The DFT code and BoltzTraP2 26.3.1"}, "notes": ["A carrier's mass is the harmonic mean over directions.", "The distance to the next band is the least at one k-point, among the states within 0.1 eV of the edge.", "A density-of-states mass gives the effective density of states at 300 K, and can lie under the conductivity mass where a band isn't parabolic.", "Coordinates of k are in the reciprocal axes of the conventional cell.", "The remaining notes are on the crystal's structure and ground state.", "The gap of a halide in r²SCAN is typically 25 to 35% too narrow, by our tests."], "caution": "Some of these results are doubtful; see the notes after them.", "values": {"electron_mass_mₑ": 17, "electron_masses_by_direction_mₑ": {"at 2° from a": 14, "at 2° from the normal to the ab plane": 20, "along b": 20}, "electron_density_of_states_mass_mₑ": 11, "effective_density_of_conduction_states_at_300_K_per_cm3": 9.7e+20, "conduction_bottom_at": "zone-boundary point k = (0.5, 0, 0)", "distance_to_the_next_conduction_band_eV": 0.0, "hole_mass_mₑ": 8.2, "hole_masses_by_direction_mₑ": {"at 6° from the normal to the ab plane": 4.6, "along b": 13, "at 6° from a": 14}, "hole_density_of_states_mass_mₑ": 8.2, "effective_density_of_valence_states_at_300_K_per_cm3": 5.8e+20, "valence_top_at": "Γ", "distance_to_the_next_valence_band_eV": 0.0}, "structure": {"cell": {"a": 6.653, "b": 7.142, "c": 11.884, "beta": 123.66}, "sites": [["Na", "2a", 0, 0, 0], ["Na", "4e", 0.2127, 0.086, 0.7455], ["Sc", "2d", 0.5, 0, 0.5], ["Cl", "4e", 0.1306, 0.1774, 0.4354], ["Cl", "4e", 0.2601, 0.7036, 0.4255], ["Cl", "4e", 0.4037, 0.0531, 0.2665]], "relaxed_in": "r²SCAN", "starting_structure": "a calculated one from the Materials Project"}, "ground_state": {"method": "r²SCAN", "program": "dft", "energy_above_hull_meV_per_atom": 0, "magnetic_order": "none"}, "notes_on_the_results": {"on_the_method": {"known_error": "We have no test on bands as narrow as its electrons' and holes', whose masses depend strongly on the functional, and whose real carriers often hop as small polarons."}}, "run_times": {"this_property": ["r²SCAN single point with band energies, 5 runs (20 atoms, 24 k-points): from 11 s (bands at 40 k-points) to 32 s (bands at 320 k-points) on 16 vCPUs (AMD EPYC), summing to 1.9 min.", "BoltzTraP2, band interpolation and Boltzmann transport (20 atoms, 18 bands, 395 irreducible k-points): 7 s on 4 vCPUs (AMD EPYC).", "Together these used 31 vCPU-minutes."]}}